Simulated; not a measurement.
{"formula": "Ba4Ti11O26", "space_group": "P1", "property": "band gap under pressure", "method": {"name": "r²SCAN, from cells of slightly less and more volume with the shape and atoms relaxed, at 0 K", "program": "dft", "known_error": "In our tests of r²SCAN on nine mostly stiff crystals without moments, the gap's dE/d ln V was on average 1.0 eV from the measured one and its dE/dP 7 meV per GPa, though a soft crystal's error per GPa can be many times that."}, "notes": ["The remaining notes are on the crystal's structure and ground state.", "In a wide-gap oxide of Ti, V, Nb, Ta, Mo or W, the gap in r²SCAN is typically 0 to 15% below the measured edge of absorption, by our tests."], "caution": "The crystal's structure or ground state is in some doubt; see the notes after the results.", "structure": {"cell": {"a": 7.769, "b": 7.886, "c": 9.938, "alpha": 91.8, "beta": 113.01, "gamma": 104.22}, "sites": [["Ba", "1a", 0, 0, 0], ["Ba", "1a", 0.1627, 0.798, 0.4339], ["Ba", "1a", 0.5135, 0.9904, 0.0004], ["Ba", "1a", 0.6832, 0.7987, 0.4357], ["Ti", "1a", 0.041, 0.5591, 0.7904], ["Ti", "1a", 0.1557, 0.2394, 0.6748], ["Ti", "1a", 0.2349, 0.6603, 0.127], ["Ti", "1a", 0.3424, 0.4285, 0.4612], ["Ti", "1a", 0.3741, 0.3995, 0.0114], ["Ti", "1a", 0.4549, 0.1422, 0.3256], ["Ti", "1a", 0.5479, 0.5709, 0.7954], ["Ti", "1a", 0.6503, 0.2376, 0.6721], ["Ti", "1a", 0.843, 0.4253, 0.4583], ["Ti", "1a", 0.8507, 0.4028, 0.0109], ["Ti", "1a", 0.9528, 0.1406, 0.3227], ["O", "1a", 0.0328, 0.0519, 0.5282], ["O", "1a", 0.0934, 0.3872, 0.4763], ["O", "1a", 0.1059, 0.4229, 0.9874], ["O", "1a", 0.1617, 0.7554, 0.9326], ["O", "1a", 0.2218, 0.1618, 0.8493], ["O", "1a", 0.2239, 0.1773, 0.3409], ["O", "1a", 0.2826, 0.4999, 0.803], ["O", "1a", 0.3049, 0.5651, 0.3143], ["O", "1a", 0.3487, 0.9048, 0.2291], ["O", "1a", 0.3955, 0.2408, 0.1456], ["O", "1a", 0.4095, 0.3001, 0.6545], ["O", "1a", 0.4582, 0.6211, 0.115], ["O", "1a", 0.4684, 0.6308, 0.6014], ["O", "1a", 0.5314, 0.0482, 0.524], ["O", "1a", 0.5847, 0.3776, 0.4704], ["O", "1a", 0.5935, 0.4145, 0.9676], ["O", "1a", 0.6493, 0.78, 0.89], ["O", "1a", 0.7216, 0.1649, 0.8478], ["O", "1a", 0.7217, 0.1772, 0.3461], ["O", "1a", 0.7829, 0.4999, 0.8015], ["O", "1a", 0.812, 0.5632, 0.3306], ["O", "1a", 0.8547, 0.9266, 0.2346], ["O", "1a", 0.8853, 0.2496, 0.1446], ["O", "1a", 0.9158, 0.3058, 0.6661], ["O", "1a", 0.973, 0.6416, 0.6161], ["O", "1a", 0.982, 0.6253, 0.115]], "relaxed_in": "r²SCAN", "starting_structure": "a calculated one from the Materials Project"}, "values": {"gap_slope_with_pressure_meV_per_GPa": 13.1, "gap_slope_with_log_volume_eV": -1.49, "least_direct_gap_slope_with_log_volume_eV": null, "hydrostatic_bulk_modulus_GPa": 114}, "ground_state": {"method": "r²SCAN", "program": "dft", "energy_above_hull_meV_per_atom": 35, "band_gap_eV": 3.28, "magnetic_order": "none"}, "notes_on_the_results": {"notes": ["With 2% less and more volume (steps of 0.02 in ln V), and the shape and atoms relaxed, the pressure changes by +2.39 and −2.16 GPa, which is a bulk modulus of 114 GPa. Each 1% of volume changes a by 0.14%, b by 0.49% and c by 0.34%, and the angles too.", "The r²SCAN gap changes by +27 meV when squeezed and by −33 meV when stretched, so dE/d ln V is −1.49 eV and dE/dP is 13.1 meV per GPa.", "The least direct gap is given no slope, since the cell folds the bands of a smaller one.", "The remaining notes are on the crystal's structure and ground state.", "Another structure of this formula, one from the Materials Project in space group P1 too but with its atoms arranged differently, lies 12 meV per atom below the crystal."]}, "run_times": {"this_property": ["r²SCAN relaxation in a fixed cell, 9 runs (41 atoms, 80 k-points): from 91 s (5 steps) to 6.8 min (8 steps) on 16 vCPUs, summing to 30 min.", "r²SCAN single point with band energies, 3 runs (41 atoms, 18 k-points, bands at 79 k-points): 30 to 50 s each on 16 vCPUs, summing to 1.9 min.", "Together these used 8.6 vCPU-hours."]}}